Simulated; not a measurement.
{"formula": "Zn2Fe3VO8", "space_group": "C2/m", "property": "electronic permittivity and Born charges", "method": {"name": "HSE06 perturbation theory, with the ions held, on the structure from r²SCAN+U (U = 2.5 eV on Fe and 1 eV on V), in its magnetic order and averaged over that order's domains", "program": "dft", "known_error": "In our tests of HSE06 on 15 magnetic insulators, beside four in which it gave no value or didn't finish, the electronic permittivity was typically 6% from the measured one, and no crystal's mean error was much over 10%, except in two compounds of Eu, whose values were 20 and 51% too high."}, "notes": ["The indices and the reflectance, at normal incidence, hold well below the gap and above the vibrations, and the polarisability is by Clausius and Mossotti's relation. A single permittivity is a mean over directions, and the single index and the reflectance follow from the mean electronic permittivity. The principal indices are listed lowest first, and the birefringence is their spread.", "Tensors have x along a and y in the plane of a and b, and a Born tensor is that of the atom at its site's listed position, with a row for each direction of the field. An element's sites are numbered in the structure's order.", "The structure's stability wasn't tested in HSE06.", "The remaining notes are on the crystal's structure and ground state.", "In our tests on oxides, the gap in r²SCAN with a U missed measured ones by 0.5 eV on average, and was about as often too wide as too narrow.", "r²SCAN+U can choose the wrong magnetic order, or give one to a crystal that really has none.", "With a U, an order of the d orbitals can distort a crystal far more than it really does."], "caution": "Some of these results are doubtful; see the notes after them.", "structure": {"cell": {"a": 10.323, "b": 5.95, "c": 5.955, "beta": 124.81}, "sites": [["Zn", "4i", 0.3736, 0, 0.1227], ["Fe", "2a", 0, 0, 0], ["Fe", "4f", 0.25, 0.25, 0.5], ["V", "2c", 0, 0, 0.5], ["O", "4i", 0.238, 0, 0.2571], ["O", "4i", 0.2421, 0, 0.7215], ["O", "8j", 0.0087, 0.2288, 0.2628]], "relaxed_in": "r²SCAN+U (U = 2.5 eV on Fe and 1 eV on V)", "starting_structure": "a guess, made by putting other elements into another crystal's structure, and relaxing or resizing it with learned potentials"}, "values": {"electronic_permittivity": 4.82, "refractive_index": 2.2, "principal_refractive_indices": [2.177, 2.185, 2.228], "birefringence": 0.051, "reflectance_below_the_gap": 0.14, "electronic_polarisability_Å3_per_formula_unit": 20.1, "electronic_permittivity_tensor": [[4.94, 0, -0.07], [0, 4.77, 0], [-0.07, 0, 4.76]], "born_charges_e": [{"site": "Zn", "mean": 2.4, "tensor": [[2.39, 0, -0.03], [0, 2.4, 0], [-0.01, 0, 2.41]]}, {"site": "Fe1", "mean": 3.55, "tensor": [[2.95, 0, -0.02], [0, 2.84, 0], [0, 0, 4.87]]}, {"site": "Fe2", "mean": 3.63, "tensor": [[3.56, 0.89, 0.32], [0.93, 4.28, 0.46], [0.3, 0.47, 3.06]]}, {"site": "V", "mean": 2.92, "tensor": [[3.16, 0, -0.97], [0, 2.55, 0], [-0.81, 0, 3.05]]}, {"site": "O1", "mean": -2.35, "tensor": [[-2.38, 0, -0.02], [0, -2.32, 0], [0, 0, -2.34]]}, {"site": "O2", "mean": -2.27, "tensor": [[-2.23, 0, -0.14], [0, -2.25, 0], [0.02, 0, -2.34]]}, {"site": "O3", "mean": -2.33, "tensor": [[-2.2, -0.08, 0.18], [0.01, -2.41, 0.09], [0.05, 0.06, -2.38]]}]}, "ground_state": {"method": "r²SCAN+U", "program": "dft", "energy_above_hull_meV_per_atom": 0, "magnetic_order": "antiferromagnetic", "kind_of_order_is_decided_in_this_method": false}, "notes_on_the_results": {"notes": ["Where the gap without exact exchange is narrow or closed, as it is here, HSE06's electronic permittivity can be far off.", "The remaining notes are on the crystal's structure and ground state.", "The crystal's structure is within 0.1 Å of space group R-3m.", "The crystal's relaxation began in space group R-3m with 14 atoms in the primitive cell, and didn't keep that symmetry.", "The magnetic order is undecided, since the lowest states are too close to rank with confidence.", "The gap depends on the order: in r²SCAN+U and on the same k-points, another state, with a net moment of 13.0 μB per formula unit, has a gap that is 0.40 eV narrower."]}, "run_times": {"this_property": ["HSE06 single point (28 atoms, 30 k-points, spin-polarised): 16 min on 16 vCPUs (Intel Xeon).", "HSE06 DFPT permittivity and Born charges with their ground state (28 atoms, 30 k-points, further k-points of its own for the field's response, spin-polarised): 9.5 min on 32 vCPUs (AMD EPYC).", "Together these used 9.4 vCPU-hours."]}}